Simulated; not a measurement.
{"formula": "C11H9N3", "space_group": "P-1", "property": "effective masses", "method": {"name": "r²SCAN+rVV10 without spin–orbit coupling or phonons, as the bare bands' conductivity masses, averaged over each edge's carriers at 300 K", "program": "The DFT code and BoltzTraP2 26.3.1"}, "notes": ["A carrier's mass is the harmonic mean over directions.", "The distance to the next band is the least at one k-point, among the states within 0.1 eV of the edge.", "A density-of-states mass gives the effective density of states at 300 K, and can lie under the conductivity mass where a band isn't parabolic.", "Values are capped at 50 mₑ. A heavier mass is only rough, and the interpolation's noise can make it far too light.", "Coordinates of k are in the reciprocal axes of the conventional cell.", "The remaining notes are on the crystal's structure and ground state.", "In a crystal of molecules, the gap in r²SCAN+rVV10 was typically 35 to 45% narrower than by G₀W₀ in our tests."], "values": {"electron_mass_mₑ": 7.1, "electron_masses_by_direction_mₑ": {"at 22° from [1−11]": 3.9, "at 18° from [10−1]": 7.9, "at 9° from b": 26}, "electron_density_of_states_mass_mₑ": 7.5, "effective_density_of_conduction_states_at_300_K_per_cm3": 5.1e+20, "conduction_bottom_at": "near k = (0.12, −0.24, 0.13)", "distance_to_the_next_conduction_band_eV": 0.08, "hole_mass_mₑ": 19, "hole_masses_by_direction_mₑ": {"at 8° from [1−1−1]": 13, "at 9° from [1−11]": 14, "at 9° from [110]": "over 50"}, "hole_density_of_states_mass_mₑ": 11, "effective_density_of_valence_states_at_300_K_per_cm3": 9.7e+20, "valence_top_at": "zone-boundary point k = (0.5, 0, 0.5)", "distance_to_the_next_valence_band_eV": 0.2}, "structure": {"cell": {"a": 7.853, "b": 8.035, "c": 7.862, "alpha": 83.84, "beta": 76.76, "gamma": 64.35}, "sites": [["C", "2i", 0.0264, 0.2164, 0.4452], ["C", "2i", 0.0513, 0.0783, 0.1534], ["C", "2i", 0.0493, 0.3477, 0.6986], ["C", "2i", 0.1357, 0.2527, 0.5451], ["C", "2i", 0.1515, 0.5907, 0.2363], ["C", "2i", 0.1765, 0.7203, 0.4883], ["C", "2i", 0.2395, 0.4977, 0.0752], ["C", "2i", 0.2625, 0.0012, 0.0509], ["C", "2i", 0.2622, 0.6259, 0.3307], ["C", "2i", 0.297, 0.7565, 0.574], ["C", "2i", 0.3199, 0.0475, 0.2092], ["H", "2i", 0.0091, 0.0229, 0.8076], ["H", "2i", 0.0521, 0.8012, 0.9039], ["H", "2i", 0.1357, 0.376, 0.7712], ["H", "2i", 0.2895, 0.2066, 0.4962], ["H", "2i", 0.2847, 0.0803, 0.9335], ["H", "2i", 0.3267, 0.8553, 0.0193], ["H", "2i", 0.382, 0.1477, 0.1864], ["H", "2i", 0.4155, 0.5816, 0.2808], ["H", "2i", 0.4092, 0.9283, 0.2796], ["N", "2i", 0.1154, 0.1256, 0.2952], ["N", "2i", 0.3105, 0.4232, 0.9417], ["N", "2i", 0.4012, 0.7858, 0.6368]], "relaxed_in": "r²SCAN+rVV10", "starting_structure": "a measured one from the Crystallography Open Database"}, "ground_state": {"method": "r²SCAN+rVV10", "program": "dft", "energy_above_hull_meV_per_atom": 281, "magnetic_order": "none"}, "notes_on_the_results": {"notes": ["Holes, whose edge lies at the zone-boundary point k = (0.5, 0, 0.5): 13.1 mₑ at 8° from [1−1−1], 14.1 at 9° from [1−11] and 130 at 9° from [110], with a harmonic mean of 19.3. Their density-of-states mass, with all bands and valleys, is 11.4 mₑ. At the edge's own wavevector, the next band lies 0.33 eV lower. Among the states within 0.1 eV of the edge, that vertical distance falls to about 0.20 eV.", "The remaining notes are on the crystal's structure and ground state.", "Its volume ends 6% smaller than in the measured structure from which it began. The calculation leaves out thermal and zero-point expansion."], "on_the_method": {"known_error": "We have no test on crystals of molecules or on bands as narrow as its electrons' and holes', whose masses depend strongly on the functional, and whose real carriers often hop as small polarons."}}, "run_times": {"this_property": ["r²SCAN+rVV10 single point with band energies, 6 runs (46 atoms, 3×3×3 k-mesh): from 7 s (bands at 2 k-points) to 33 s (bands at 320 k-points) on 16 vCPUs (AMD EPYC), summing to 1.9 min.", "BoltzTraP2, band interpolation and Boltzmann transport (46 atoms, 6 bands, 363 irreducible k-points): 5 s on 4 vCPUs (AMD EPYC).", "Together these used 31 vCPU-minutes."]}}